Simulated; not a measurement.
{"formula": "Tb2NiMnO6", "space_group": "P2_1/c", "property": "magnetic ground state among collinear orders", "method": {"name": "r²SCAN+U (U = 2.4 eV on Ni and 1.7 eV on Mn)", "program": "our DFT code", "known_error": "On oxides and halides with a U in our tests, it told rightly whether a magnet has a net moment or is an antiferromagnet in 158 of 184, missed measured ordered moments by 0.3 μB on average, and gave an order to 10 of 11 that really have none. Its competing phases and elements may have used one too. Put on one zero, their energies agreed within 0.13 meV per atom in nine of ten, but about one magnetic run in fifty ended in another state."}, "notes": ["The moments are spins alone, and a site's is that within a sphere whose radius is about 0.4 of its atom's shortest bond.", "A label such as O1 counts that element's sites, in the structure's order.", "Tb is calculated as trivalent, with its 4f electrons held in the core, so their moment and levels are left out. Its PAW file is pslibrary's, regenerated with an added f projector that was set by agreement with VASP.", "Tb's filled 4f level can really lie above the anions' bands, and narrow the gap greatly.", "In our tests on oxides, the gap in r²SCAN with a U missed measured ones by 0.5 eV on average, and was about as often too wide as too narrow."], "caution": "Some of these results are doubtful; see the notes after them.", "values": {"magnetic_order_without_4f_moments": "ferromagnetic", "kind_of_order_is_decided_in_this_method": true, "net_moment_without_4f_moments_μB_per_formula_unit": 5.0, "magnetisation_without_4f_moments_T": 0.53, "site_moments_without_4f_moments_μB": {"Ni": 1.65, "Mn": 2.71, "O1": 0.03, "O3": 0.03}, "list_of_orders": [{"order": "parallel spins", "energy_meV_per_magnetic_atom": 0}, {"order": "spins opposed in half of the Mn–Ni pairs at 3.75 Å, none at 3.81 Å and none of the Ni–Ni pairs at 5.24 Å", "energy_meV_per_magnetic_atom": 7.3}, {"order": "spins opposed in none of the Mn–Ni pairs at 3.75 Å, half at 3.81 Å and none of the Ni–Ni pairs at 5.24 Å", "energy_meV_per_magnetic_atom": 15.3}, {"order": "Mn opposed to Ni (spins opposed in all of the Mn–Ni pairs at 3.75 Å, all at 3.81 Å and none of the Ni–Ni pairs at 5.24 Å)", "energy_meV_per_magnetic_atom": 50}]}, "structure": {"cell": {"a": 5.236, "b": 5.545, "c": 9.125, "beta": 124.62}, "sites": [["Tb", "4e", 0.2307, 0.0696, 0.7491], ["Ni", "2a", 0, 0, 0], ["Mn", "2d", 0.5, 0, 0.5], ["O", "4e", 0.1543, 0.1887, 0.4501], ["O", "4e", 0.2613, 0.7093, 0.4458], ["O", "4e", 0.3601, 0.0318, 0.2581]], "relaxed_in": "r²SCAN+U (U = 2.4 eV on Ni and 1.7 eV on Mn)", "starting_structure": "a calculated one from the Materials Project"}, "ground_state": {"method": "r²SCAN+U", "program": "our DFT code", "energy_above_hull_meV_per_atom": 0}, "notes_on_the_results": {"notes": ["By their coarse meshes of k-points, the list's energies can be several meV off.", "The pairs that O bridges at over 140° are Mn–O–Ni at 3.75 Å (147°) and 3.81 Å (147°).", "This is the lowest state found from 19 collinear starts. The list's distances and energies, per Ni or Mn atom, are from rougher runs with fewer k-points, on the structure relaxed from parallel spins. With the two compared states relaxed and with the full k-points, the best other state of short period (spins opposed in all of the Mn–Ni pairs at 3.75 Å, none at 3.81 Å and none of Ni–Ni at 5.24 Å) lies 14.9 meV per Ni or Mn atom higher. An order that turns over less often, as with two layers up and two down, lies closer to parallel spins, at +6.4 meV per Ni or Mn atom with the full k-points, but isn't counted as the best other state. The list leaves out further states, from +15.3 up."]}}